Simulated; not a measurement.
{"formula": "Y2GaSe", "space_group": "R-3m", "property": "orbital make-up of the electronic states", "method": {"name": "r²SCAN, with Löwdin's projections of the states", "program": "our DFT code", "known_error": "In our tests on 61 crystals, our DFT code and VASP agreed within 0.05 eV on a centre and 1 point on a share nine times in ten, but another choice of orbitals often changes a share by 10 to 60% of itself, and typically moves a centre by 0.1 eV, or by 0.3 for an early metal's d and 0.7 for a metal's p."}, "notes": ["Our DFT code projects the states on free atoms' orbitals, made orthogonal by Löwdin's method, and our own script averages over energy, so counts and shares are approximate.", "A shell's centre is the mean energy of the middle 80% of its filled states, over all its element's atoms, and its marks are the means around their 10% and 90% points. Its count includes its share of the bonds, so a formally empty shell has one too.", "Energies are from the Fermi level, and states are counted down to −17 eV. A shell may have gaps between its marks, so its centre is a mean and needn't be a level. Weight in a distant band can pull a mark far out, and the centre too.", "Densities of states are of both spins, and are converged to about 5%, except beside narrow peaks and in dips. Those at the Fermi level are averaged over about 0.1 eV, so beside a steep edge they take in its tail.", "The rest of the states lies in shells that aren't named, such as most elements' outer s, or in no orbital, as between the atoms. Most metals' empty p shells aren't projected on, so their neighbours' counts and shares take in part of that weight.", "The d shell of Y is wide enough to take in part of the neighbours' states, so its weight in the filled states and at the Fermi level can be too high.", "These states are calculated without spin–orbit coupling, which would split Se 4p."], "caution": "The crystal's structure or ground state is in some doubt; see the notes after the results.", "values": {"filled_shells": {"Y 4d": {"electrons_per_atom": 2.0, "centre_eV": -2.6, "lower_mark_eV": null, "upper_mark_eV": -0.4}, "Ga 4s": {"electrons_per_atom": 1.3, "centre_eV": -6.04, "lower_mark_eV": -7.0, "upper_mark_eV": -4.5}, "Ga 4p": {"electrons_per_atom": 2.3, "centre_eV": -1.37, "lower_mark_eV": -3.4, "upper_mark_eV": -0.5}, "Se 4p": {"electrons_per_atom": 4.6, "centre_eV": -4.49, "lower_mark_eV": -5.4, "upper_mark_eV": -3.5}}, "states_at_the_fermi_level_per_eV_per_atom": 0.35, "mean_states_per_eV_per_atom_in_ranges_from_the_fermi_level": {"−1.5 to 0 eV": 0.6, "−0.3 to 0 eV": 0.37, "0 to 0.3 eV": 0.34, "0 to 1.5 eV": 0.45}, "shares_at_the_fermi_level_percent": {"Y 4d": 69, "Ga 4p": 26, "Se 4p": 2, "the rest": 3}, "states_at_the_fermi_level_per_eV_per_atom_of_its_element": {"Y 4d": 0.48, "Ga 4s": 0.005, "Ga 4p": 0.36, "Se 4p": 0.029}}, "structure": {"cell": {"a": 3.969, "c": 21.841}, "sites": [["Y", "6c", 0, 0, 0.2493], ["Ga", "3a", 0, 0, 0], ["Se", "3b", 0, 0, 0.5]], "relaxed_in": "r²SCAN", "starting_structure": "a calculated one from the Alexandria database"}, "ground_state": {"method": "r²SCAN", "program": "our DFT code", "energy_above_hull_meV_per_atom": 71, "magnetic_order": "none"}, "notes_on_the_results": {"notes": ["Part of Y 4d lies far down, among the s bands, which pull its lower mark down to −7.7 eV, so that isn't given as a value.", "Within 1.5 eV of the Fermi level the density of states, per eV and atom and averaged over about 0.1 eV, is highest (0.93) at −1.30 eV. It stays above half of that from −1.58 to −0.68 eV, which reaches beyond those 1.5 eV. Within 1.5 eV of the Fermi level it is lowest (0.33) at +0.25 eV.", "The remaining notes are on the crystal's structure and ground state.", "The crystal lies 71 meV per atom above another structure of this formula, one from Alexandria in space group Cmcm."]}, "run_times": {"this_property": ["Our DFT code, r²SCAN single point with density of states (4 atoms, 11×11×11 k-mesh, 19×19×19 k-mesh for the density of states): 18 s on 16 vCPUs (Intel Xeon)."]}}